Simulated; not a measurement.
{"formula": "C8H9F8N4NiSb", "space_group": "P4/nmm", "property": "shifts of the vibrations at Γ with pressure", "method": {"name": "harmonic modes at Γ, from force constants by displacements in r²SCAN+rVV10, in cells with 2% less and more volume, with the shape and atoms relaxed, in the same magnetic order", "program": "The DFT code, with our own scripts for the modes and their slopes", "known_error": "We haven't tested a magnet's slopes against measurement, but in 14 insulators without moments, half of 62 measured slopes, all under 10 cm⁻¹ per GPa, were met within 0.4."}, "notes": ["A Grüneisen parameter is −d ln ν/d ln V, and a slope is that times the frequency over the bulk modulus, both at zero pressure and 0 K.", "Under 50 cm⁻¹ neither a Grüneisen parameter nor a slope counts as a value, since a small error in the forces can change them much.", "In our tests, two codes' Grüneisen parameters differed by up to 0.15 for lines above 170 cm⁻¹, and mostly by up to 0.4 for those from 90 to 150, and none under 90 was compared. For a line near 90 cm⁻¹ that pressure softens fast, they were −5.9 and −4.4.", "Polar modes are taken at their transverse frequencies.", "The values leave out spin–orbit coupling.", "The remaining notes are on the crystal's structure and ground state.", "Without a U, the gap in r²SCAN+rVV10 of a compound with moments on an open d shell can be several times too narrow.", "r²SCAN+rVV10 can choose the wrong magnetic order, or give one to a crystal that really has none."], "caution": "Some of these results are doubtful; see the notes after them.", "values": {"highest_mode_slope_cm-1_per_GPa": 7.0, "highest_mode_gruneisen_parameter": 0.09, "least_gruneisen_parameter_of_modes_from_50_cm-1": -1.4, "modes": [{"frequency_cm-1": 38, "symmetry": "Eu", "allowed_in": "infrared", "gruneisen_parameter": null, "slope_cm-1_per_GPa": null, "kinetic_energy_and_motion": "F 84%"}, {"frequency_cm-1": 41, "symmetry": "Eg", "allowed_in": "Raman", "gruneisen_parameter": null, "slope_cm-1_per_GPa": null, "kinetic_energy_and_motion": "F 80%, Sb 20%"}, {"frequency_cm-1": 48, "symmetry": "A1g", "allowed_in": "Raman", "gruneisen_parameter": null, "slope_cm-1_per_GPa": null, "kinetic_energy_and_motion": "Sb 53%, F 44%"}, {"frequency_cm-1": 52, "symmetry": "Eg", "allowed_in": "Raman", "gruneisen_parameter": 2.7, "slope_cm-1_per_GPa": 3.3, "kinetic_energy_and_motion": "F 65%, Sb 32%"}, {"frequency_cm-1": 64, "symmetry": "Eu", "allowed_in": "infrared", "gruneisen_parameter": 2.7, "slope_cm-1_per_GPa": 4.0, "kinetic_energy_and_motion": "F 42%, Sb 22%"}, {"frequency_cm-1": 68, "symmetry": "A2g", "allowed_in": "neither Raman nor infrared", "gruneisen_parameter": 1.9, "slope_cm-1_per_GPa": 3.0, "kinetic_energy_and_motion": "F 93%"}, {"frequency_cm-1": 72, "symmetry": "A2u", "allowed_in": "infrared", "gruneisen_parameter": 2.7, "slope_cm-1_per_GPa": 4.5, "kinetic_energy_and_motion": "F 32%, Sb 30%"}, {"frequency_cm-1": 77, "symmetry": "A1u", "allowed_in": "neither Raman nor infrared", "gruneisen_parameter": 3.2, "slope_cm-1_per_GPa": 5.8, "kinetic_energy_and_motion": "F 100%"}, {"frequency_cm-1": 84, "symmetry": "B1u", "allowed_in": "neither Raman nor infrared", "gruneisen_parameter": 1.0, "slope_cm-1_per_GPa": 2.0, "kinetic_energy_and_motion": "C 62%, N 32%; shifts C₄H₄N₂ groups"}, {"frequency_cm-1": 91, "symmetry": "Eu", "allowed_in": "infrared", "gruneisen_parameter": -1.4, "slope_cm-1_per_GPa": -3.1, "kinetic_energy_and_motion": "F 41%, C 36%, N 19%; shifts C₄H₄N₂ groups"}, {"frequency_cm-1": 97, "symmetry": "B1g", "allowed_in": "Raman", "gruneisen_parameter": 1.1, "slope_cm-1_per_GPa": 2.4, "kinetic_energy_and_motion": "Ni 44%, F 28%"}, {"frequency_cm-1": 102, "symmetry": "B2g", "allowed_in": "Raman", "gruneisen_parameter": 2.5, "slope_cm-1_per_GPa": 6.0, "kinetic_energy_and_motion": "C 79%, H 21%; turns C₄H₄N₂ groups"}, {"frequency_cm-1": 126, "symmetry": "Eg", "allowed_in": "Raman", "gruneisen_parameter": 2.1, "slope_cm-1_per_GPa": 6.2, "kinetic_energy_and_motion": "C 67%, H 17%; turns C₄H₄N₂ groups"}, {"frequency_cm-1": 128, "symmetry": "B1u", "allowed_in": "neither Raman nor infrared", "gruneisen_parameter": 0.7, "slope_cm-1_per_GPa": 2.1, "kinetic_energy_and_motion": "C 61%, N 34%; shifts C₄H₄N₂ groups"}, {"frequency_cm-1": 141, "symmetry": "Eg", "allowed_in": "Raman", "gruneisen_parameter": -1.2, "slope_cm-1_per_GPa": -4.1, "kinetic_energy_and_motion": "F 95%; turns HF₂ groups"}, {"frequency_cm-1": 153, "symmetry": "Eu", "allowed_in": "infrared", "gruneisen_parameter": 1.1, "slope_cm-1_per_GPa": 4.1, "kinetic_energy_and_motion": "C 41%, F 39%, N 16%; shifts C₄H₄N₂ groups"}, {"frequency_cm-1": 153, "symmetry": "A2g", "allowed_in": "neither Raman nor infrared", "gruneisen_parameter": -1.3, "slope_cm-1_per_GPa": -4.6, "kinetic_energy_and_motion": "N 59%, C 28%; turns C₄H₄N₂ groups"}, {"frequency_cm-1": 166, "symmetry": "Eg", "allowed_in": "Raman", "gruneisen_parameter": 2.0, "slope_cm-1_per_GPa": 7.6, "kinetic_energy_and_motion": "F 45%, Ni 30%"}, {"frequency_cm-1": 166, "symmetry": "Eu", "allowed_in": "infrared", "gruneisen_parameter": 0.3, "slope_cm-1_per_GPa": 1.2, "kinetic_energy_and_motion": "F 69%, C 19%; turns HF₂ groups"}, {"frequency_cm-1": 168, "symmetry": "A1g", "allowed_in": "Raman", "gruneisen_parameter": 2.9, "slope_cm-1_per_GPa": 11.2, "kinetic_energy_and_motion": "C 80%, H 18%; turns C₄H₄N₂ groups"}, {"frequency_cm-1": 172, "symmetry": "Eg", "allowed_in": "Raman", "gruneisen_parameter": 0.43, "slope_cm-1_per_GPa": 1.7, "kinetic_energy_and_motion": "F 99%"}, {"frequency_cm-1": 173, "symmetry": "A2u", "allowed_in": "infrared", "gruneisen_parameter": 1.77, "slope_cm-1_per_GPa": 7.1, "kinetic_energy_and_motion": "C 70%, N 23%; shifts C₄H₄N₂ groups"}, {"frequency_cm-1": 175, "symmetry": "Eu", "allowed_in": "infrared", "gruneisen_parameter": 0.66, "slope_cm-1_per_GPa": 2.7, "kinetic_energy_and_motion": "F 85%"}, {"frequency_cm-1": 190, "symmetry": "B1g", "allowed_in": "Raman", "gruneisen_parameter": 0.59, "slope_cm-1_per_GPa": 2.6, "kinetic_energy_and_motion": "F 100%"}, {"frequency_cm-1": 190, "symmetry": "B2u", "allowed_in": "neither Raman nor infrared", "gruneisen_parameter": 0.6, "slope_cm-1_per_GPa": 2.7, "kinetic_energy_and_motion": "F 100%"}, {"frequency_cm-1": 195, "symmetry": "A1u", "allowed_in": "neither Raman nor infrared", "gruneisen_parameter": 2.74, "slope_cm-1_per_GPa": 12.5, "kinetic_energy_and_motion": "C 62%, N 33%; shifts C₄H₄N₂ groups"}, {"frequency_cm-1": 199, "symmetry": "Eg", "allowed_in": "Raman", "gruneisen_parameter": 1.09, "slope_cm-1_per_GPa": 5.1, "kinetic_energy_and_motion": "F 46%, Ni 26%"}, {"frequency_cm-1": 203, "symmetry": "Eu", "allowed_in": "infrared", "gruneisen_parameter": 1.08, "slope_cm-1_per_GPa": 5.1, "kinetic_energy_and_motion": "F 53%, Ni 24%, C 15%"}, {"frequency_cm-1": 216, "symmetry": "A2g", "allowed_in": "neither Raman nor infrared", "gruneisen_parameter": 0.46, "slope_cm-1_per_GPa": 2.3, "kinetic_energy_and_motion": "C 51%, N 34%; turns C₄H₄N₂ groups"}, {"frequency_cm-1": 218, "symmetry": "A2u", "allowed_in": "infrared", "gruneisen_parameter": 1.3, "slope_cm-1_per_GPa": 6.6, "kinetic_energy_and_motion": "F 44%, C 26%"}, {"frequency_cm-1": 222, "symmetry": "Eg", "allowed_in": "Raman", "gruneisen_parameter": 0.66, "slope_cm-1_per_GPa": 3.4, "kinetic_energy_and_motion": "C 49%, N 36%; turns C₄H₄N₂ groups"}, {"frequency_cm-1": 232, "symmetry": "B1g", "allowed_in": "Raman", "gruneisen_parameter": 9.43, "slope_cm-1_per_GPa": 51.0, "kinetic_energy_and_motion": "F 66%, Ni 33%; shifts HF₂ groups"}, {"frequency_cm-1": 234, "symmetry": "A2u", "allowed_in": "infrared", "gruneisen_parameter": 9.01, "slope_cm-1_per_GPa": 49.2, "kinetic_energy_and_motion": "Ni 59%, F 37%"}, {"frequency_cm-1": 255, "symmetry": "B2u", "allowed_in": "neither Raman nor infrared", "gruneisen_parameter": 2.18, "slope_cm-1_per_GPa": 13.0, "kinetic_energy_and_motion": "C 63%, N 31%; shifts C₄H₄N₂ groups"}, {"frequency_cm-1": 269, "symmetry": "B1u", "allowed_in": "neither Raman nor infrared", "gruneisen_parameter": 0.23, "slope_cm-1_per_GPa": 1.4, "kinetic_energy_and_motion": "F 99%"}, {"frequency_cm-1": 270, "symmetry": "B1g", "allowed_in": "Raman", "gruneisen_parameter": 0.67, "slope_cm-1_per_GPa": 4.2, "kinetic_energy_and_motion": "N 50%, C 37%; turns C₄H₄N₂ groups"}, {"frequency_cm-1": 270, "symmetry": "Eu", "allowed_in": "infrared", "gruneisen_parameter": 0.09, "slope_cm-1_per_GPa": 0.6, "kinetic_energy_and_motion": "F 86%"}, {"frequency_cm-1": 272, "symmetry": "Eg", "allowed_in": "Raman", "gruneisen_parameter": 0.22, "slope_cm-1_per_GPa": 1.4, "kinetic_energy_and_motion": "F 91%"}, {"frequency_cm-1": 273, "symmetry": "B2g", "allowed_in": "Raman", "gruneisen_parameter": 0.23, "slope_cm-1_per_GPa": 1.5, "kinetic_energy_and_motion": "F 100%"}, {"frequency_cm-1": 273, "symmetry": "Eg", "allowed_in": "Raman", "gruneisen_parameter": 0.41, "slope_cm-1_per_GPa": 2.6, "kinetic_energy_and_motion": "Ni 38%, N 29%, C 19%"}, {"frequency_cm-1": 274, "symmetry": "Eu", "allowed_in": "infrared", "gruneisen_parameter": 0.15, "slope_cm-1_per_GPa": 0.9, "kinetic_energy_and_motion": "F 85%"}, {"frequency_cm-1": 277, "symmetry": "A1g", "allowed_in": "Raman", "gruneisen_parameter": 0.12, "slope_cm-1_per_GPa": 0.8, "kinetic_energy_and_motion": "F 77%, Sb 23%"}, {"frequency_cm-1": 277, "symmetry": "A2u", "allowed_in": "infrared", "gruneisen_parameter": 0.14, "slope_cm-1_per_GPa": 0.9, "kinetic_energy_and_motion": "F 77%, Sb 22%"}, {"frequency_cm-1": 285, "symmetry": "Eg", "allowed_in": "Raman", "gruneisen_parameter": 0.1, "slope_cm-1_per_GPa": 0.7, "kinetic_energy_and_motion": "F 75%, Sb 22%"}, {"frequency_cm-1": 286, "symmetry": "B1g", "allowed_in": "Raman", "gruneisen_parameter": 1.02, "slope_cm-1_per_GPa": 6.8, "kinetic_energy_and_motion": "C 33%, N 32%, Ni 20%; turns C₄H₄N₂ groups"}, {"frequency_cm-1": 288, "symmetry": "Eu", "allowed_in": "infrared", "gruneisen_parameter": 2.3, "slope_cm-1_per_GPa": 15.5, "kinetic_energy_and_motion": "Ni 45%, C 33%, N 15%"}, {"frequency_cm-1": 375, "symmetry": "A1u", "allowed_in": "neither Raman nor infrared", "gruneisen_parameter": -0.22, "slope_cm-1_per_GPa": -1.9, "kinetic_energy_and_motion": "C 64%, H 36%; bends C₄H₄N₂ groups"}, {"frequency_cm-1": 393, "symmetry": "Eu", "allowed_in": "infrared", "gruneisen_parameter": 0.04, "slope_cm-1_per_GPa": 0.4, "kinetic_energy_and_motion": "C 65%, H 34%; bends C₄H₄N₂ groups"}, {"frequency_cm-1": 415, "symmetry": "B2u", "allowed_in": "neither Raman nor infrared", "gruneisen_parameter": 0.32, "slope_cm-1_per_GPa": 3.1, "kinetic_energy_and_motion": "C 68%, H 32%; bends C₄H₄N₂ groups"}, {"frequency_cm-1": 457, "symmetry": "B1u", "allowed_in": "neither Raman nor infrared", "gruneisen_parameter": -0.19, "slope_cm-1_per_GPa": -2.0, "kinetic_energy_and_motion": "N 66%, C 24%; bends C₄H₄N₂ groups"}, {"frequency_cm-1": 498, "symmetry": "Eu", "allowed_in": "infrared", "gruneisen_parameter": 0.05, "slope_cm-1_per_GPa": 0.6, "kinetic_energy_and_motion": "N 70%, C 18%; bends C₄H₄N₂ groups"}, {"frequency_cm-1": 518, "symmetry": "A2u", "allowed_in": "infrared", "gruneisen_parameter": 0.17, "slope_cm-1_per_GPa": 2.1, "kinetic_energy_and_motion": "N 73%, C 18%; bends C₄H₄N₂ groups"}, {"frequency_cm-1": 552, "symmetry": "B1g", "allowed_in": "Raman", "gruneisen_parameter": 0.12, "slope_cm-1_per_GPa": 1.5, "kinetic_energy_and_motion": "F 100%; stretches Sb–F"}, {"frequency_cm-1": 556, "symmetry": "B2u", "allowed_in": "neither Raman nor infrared", "gruneisen_parameter": 0.11, "slope_cm-1_per_GPa": 1.4, "kinetic_energy_and_motion": "F 100%; stretches Sb–F"}, {"frequency_cm-1": 582, "symmetry": "A2u", "allowed_in": "infrared", "gruneisen_parameter": 0.26, "slope_cm-1_per_GPa": 3.6, "kinetic_energy_and_motion": "F 100%; stretches Sb–F"}, {"frequency_cm-1": 583, "symmetry": "A1g", "allowed_in": "Raman", "gruneisen_parameter": 0.26, "slope_cm-1_per_GPa": 3.5, "kinetic_energy_and_motion": "F 100%; stretches Sb–F"}, {"frequency_cm-1": 628, "symmetry": "Eu", "allowed_in": "infrared", "gruneisen_parameter": 0.08, "slope_cm-1_per_GPa": 1.2, "kinetic_energy_and_motion": "F 78%, Sb 22%; stretches Sb–F"}, {"frequency_cm-1": 633, "symmetry": "Eg", "allowed_in": "Raman", "gruneisen_parameter": 0.08, "slope_cm-1_per_GPa": 1.2, "kinetic_energy_and_motion": "F 77%, Sb 22%; stretches Sb–F"}, {"frequency_cm-1": 636, "symmetry": "A1g", "allowed_in": "Raman", "gruneisen_parameter": 0.34, "slope_cm-1_per_GPa": 5.0, "kinetic_energy_and_motion": "F 100%; stretches Sb–F"}, {"frequency_cm-1": 636, "symmetry": "A2u", "allowed_in": "infrared", "gruneisen_parameter": 0.33, "slope_cm-1_per_GPa": 5.0, "kinetic_energy_and_motion": "F 100%; stretches Sb–F"}, {"frequency_cm-1": 657, "symmetry": "B2g", "allowed_in": "Raman", "gruneisen_parameter": 0.24, "slope_cm-1_per_GPa": 3.6, "kinetic_energy_and_motion": "N 61%, C 34%; bends C₄H₄N₂ groups"}, {"frequency_cm-1": 663, "symmetry": "A2u", "allowed_in": "infrared", "gruneisen_parameter": 0.24, "slope_cm-1_per_GPa": 3.6, "kinetic_energy_and_motion": "F 78%, Sb 22%; stretches Sb–F"}, {"frequency_cm-1": 663, "symmetry": "A1g", "allowed_in": "Raman", "gruneisen_parameter": 0.24, "slope_cm-1_per_GPa": 3.7, "kinetic_energy_and_motion": "F 77%, Sb 22%; stretches Sb–F"}, {"frequency_cm-1": 674, "symmetry": "Eg", "allowed_in": "Raman", "gruneisen_parameter": 0.3, "slope_cm-1_per_GPa": 4.7, "kinetic_energy_and_motion": "N 58%, C 35%; bends C₄H₄N₂ groups"}, {"frequency_cm-1": 687, "symmetry": "A1g", "allowed_in": "Raman", "gruneisen_parameter": 0.37, "slope_cm-1_per_GPa": 5.9, "kinetic_energy_and_motion": "N 57%, C 36%; bends C₄H₄N₂ groups"}, {"frequency_cm-1": 694, "symmetry": "A1g", "allowed_in": "Raman", "gruneisen_parameter": 1.35, "slope_cm-1_per_GPa": 21.9, "kinetic_energy_and_motion": "F 97%; stretches H–F symmetrically"}, {"frequency_cm-1": 694, "symmetry": "B2u", "allowed_in": "neither Raman nor infrared", "gruneisen_parameter": 1.37, "slope_cm-1_per_GPa": 22.2, "kinetic_energy_and_motion": "F 100%; stretches H–F symmetrically"}, {"frequency_cm-1": 709, "symmetry": "A2g", "allowed_in": "neither Raman nor infrared", "gruneisen_parameter": 0.05, "slope_cm-1_per_GPa": 0.8, "kinetic_energy_and_motion": "C 86%; bends C₄H₄N₂ groups"}, {"frequency_cm-1": 713, "symmetry": "Eg", "allowed_in": "Raman", "gruneisen_parameter": 0.07, "slope_cm-1_per_GPa": 1.2, "kinetic_energy_and_motion": "C 86%; bends C₄H₄N₂ groups"}, {"frequency_cm-1": 715, "symmetry": "B1g", "allowed_in": "Raman", "gruneisen_parameter": 0.13, "slope_cm-1_per_GPa": 2.2, "kinetic_energy_and_motion": "C 85%; bends C₄H₄N₂ groups"}, {"frequency_cm-1": 764, "symmetry": "A2g", "allowed_in": "neither Raman nor infrared", "gruneisen_parameter": -0.04, "slope_cm-1_per_GPa": -0.7, "kinetic_energy_and_motion": "C 44%, N 37%, H 19%; bends C₄H₄N₂ groups"}, {"frequency_cm-1": 777, "symmetry": "Eg", "allowed_in": "Raman", "gruneisen_parameter": 0.02, "slope_cm-1_per_GPa": 0.3, "kinetic_energy_and_motion": "C 44%, N 39%, H 16%; bends C₄H₄N₂ groups"}, {"frequency_cm-1": 784, "symmetry": "B1g", "allowed_in": "Raman", "gruneisen_parameter": 0.06, "slope_cm-1_per_GPa": 1.2, "kinetic_energy_and_motion": "C 46%, N 40%; bends C₄H₄N₂ groups"}, {"frequency_cm-1": 810, "symmetry": "B1u", "allowed_in": "neither Raman nor infrared", "gruneisen_parameter": -0.13, "slope_cm-1_per_GPa": -2.5, "kinetic_energy_and_motion": "H 84%; bends C₄H₄N₂ groups"}, {"frequency_cm-1": 834, "symmetry": "Eu", "allowed_in": "infrared", "gruneisen_parameter": -0.01, "slope_cm-1_per_GPa": -0.2, "kinetic_energy_and_motion": "H 84%; bends C₄H₄N₂ groups"}, {"frequency_cm-1": 857, "symmetry": "A2u", "allowed_in": "infrared", "gruneisen_parameter": 0.13, "slope_cm-1_per_GPa": 2.6, "kinetic_energy_and_motion": "H 86%; bends C₄H₄N₂ groups"}, {"frequency_cm-1": 922, "symmetry": "B2g", "allowed_in": "Raman", "gruneisen_parameter": 0.04, "slope_cm-1_per_GPa": 0.9, "kinetic_energy_and_motion": "H 79%, C 21%; bends C₄H₄N₂ groups"}, {"frequency_cm-1": 929, "symmetry": "Eg", "allowed_in": "Raman", "gruneisen_parameter": 0.04, "slope_cm-1_per_GPa": 0.9, "kinetic_energy_and_motion": "H 79%, C 21%; bends C₄H₄N₂ groups"}, {"frequency_cm-1": 950, "symmetry": "A1g", "allowed_in": "Raman", "gruneisen_parameter": 0.18, "slope_cm-1_per_GPa": 4.0, "kinetic_energy_and_motion": "H 81%, C 18%; bends C₄H₄N₂ groups"}, {"frequency_cm-1": 989, "symmetry": "A2g", "allowed_in": "neither Raman nor infrared", "gruneisen_parameter": -0.03, "slope_cm-1_per_GPa": -0.7, "kinetic_energy_and_motion": "H 73%, C 27%; bends C₄H₄N₂ groups"}, {"frequency_cm-1": 1005, "symmetry": "A1u", "allowed_in": "neither Raman nor infrared", "gruneisen_parameter": 0.0, "slope_cm-1_per_GPa": 0.0, "kinetic_energy_and_motion": "H 64%, C 36%; bends C₄H₄N₂ groups"}, {"frequency_cm-1": 1005, "symmetry": "Eg", "allowed_in": "Raman", "gruneisen_parameter": 0.05, "slope_cm-1_per_GPa": 1.3, "kinetic_energy_and_motion": "H 76%, C 23%; bends C₄H₄N₂ groups"}, {"frequency_cm-1": 1011, "symmetry": "Eu", "allowed_in": "infrared", "gruneisen_parameter": -0.04, "slope_cm-1_per_GPa": -0.8, "kinetic_energy_and_motion": "H 67%, C 31%; bends C₄H₄N₂ groups"}, {"frequency_cm-1": 1014, "symmetry": "B1g", "allowed_in": "Raman", "gruneisen_parameter": 0.13, "slope_cm-1_per_GPa": 3.1, "kinetic_energy_and_motion": "H 78%, C 22%; bends C₄H₄N₂ groups"}, {"frequency_cm-1": 1028, "symmetry": "B2u", "allowed_in": "neither Raman nor infrared", "gruneisen_parameter": 0.1, "slope_cm-1_per_GPa": 2.5, "kinetic_energy_and_motion": "H 68%, C 31%; bends C₄H₄N₂ groups"}, {"frequency_cm-1": 1053, "symmetry": "B2g", "allowed_in": "Raman", "gruneisen_parameter": 0.24, "slope_cm-1_per_GPa": 6.0, "kinetic_energy_and_motion": "C 62%, N 29%; stretches C–C"}, {"frequency_cm-1": 1055, "symmetry": "Eg", "allowed_in": "Raman", "gruneisen_parameter": 0.06, "slope_cm-1_per_GPa": 1.6, "kinetic_energy_and_motion": "C 50%, N 25%, H 25%"}, {"frequency_cm-1": 1069, "symmetry": "A1u", "allowed_in": "neither Raman nor infrared", "gruneisen_parameter": 0.11, "slope_cm-1_per_GPa": 2.9, "kinetic_energy_and_motion": "N 54%, C 34%; bends C₄H₄N₂ groups"}, {"frequency_cm-1": 1069, "symmetry": "Eu", "allowed_in": "infrared", "gruneisen_parameter": -0.29, "slope_cm-1_per_GPa": -7.2, "kinetic_energy_and_motion": "H 52%, N 25%, C 23%"}, {"frequency_cm-1": 1072, "symmetry": "A1g", "allowed_in": "Raman", "gruneisen_parameter": 0.29, "slope_cm-1_per_GPa": 7.3, "kinetic_energy_and_motion": "C 62%, N 31%; stretches C–C"}, {"frequency_cm-1": 1091, "symmetry": "Eg", "allowed_in": "Raman", "gruneisen_parameter": -0.58, "slope_cm-1_per_GPa": -14.8, "kinetic_energy_and_motion": "H 81%; bends HF₂ groups"}, {"frequency_cm-1": 1093, "symmetry": "Eu", "allowed_in": "infrared", "gruneisen_parameter": -0.28, "slope_cm-1_per_GPa": -7.0, "kinetic_energy_and_motion": "H 56%, N 27%, C 16%"}, {"frequency_cm-1": 1095, "symmetry": "B2u", "allowed_in": "neither Raman nor infrared", "gruneisen_parameter": 0.18, "slope_cm-1_per_GPa": 4.5, "kinetic_energy_and_motion": "N 49%, C 43%; bends C₄H₄N₂ groups"}, {"frequency_cm-1": 1103, "symmetry": "A2u", "allowed_in": "infrared", "gruneisen_parameter": 0.91, "slope_cm-1_per_GPa": 23.5, "kinetic_energy_and_motion": "H 65%, C 26%"}, {"frequency_cm-1": 1113, "symmetry": "B1u", "allowed_in": "neither Raman nor infrared", "gruneisen_parameter": 0.16, "slope_cm-1_per_GPa": 4.2, "kinetic_energy_and_motion": "H 57%, C 32%; bends C₄H₄N₂ groups"}, {"frequency_cm-1": 1125, "symmetry": "Eu", "allowed_in": "infrared", "gruneisen_parameter": 0.18, "slope_cm-1_per_GPa": 4.7, "kinetic_energy_and_motion": "H 54%, C 33%"}, {"frequency_cm-1": 1147, "symmetry": "A1u", "allowed_in": "neither Raman nor infrared", "gruneisen_parameter": 0.02, "slope_cm-1_per_GPa": 0.4, "kinetic_energy_and_motion": "C 53%, H 44%; bends C₄H₄N₂ groups"}, {"frequency_cm-1": 1153, "symmetry": "Eu", "allowed_in": "infrared", "gruneisen_parameter": 0.04, "slope_cm-1_per_GPa": 1.0, "kinetic_energy_and_motion": "C 49%, H 46%; bends C₄H₄N₂ groups"}, {"frequency_cm-1": 1160, "symmetry": "B2u", "allowed_in": "neither Raman nor infrared", "gruneisen_parameter": 0.06, "slope_cm-1_per_GPa": 1.6, "kinetic_energy_and_motion": "H 48%, C 44%; bends C₄H₄N₂ groups"}, {"frequency_cm-1": 1251, "symmetry": "B2g", "allowed_in": "Raman", "gruneisen_parameter": 0.02, "slope_cm-1_per_GPa": 0.5, "kinetic_energy_and_motion": "H 82%, C 17%; bends C₄H₄N₂ groups"}, {"frequency_cm-1": 1259, "symmetry": "Eg", "allowed_in": "Raman", "gruneisen_parameter": 0.05, "slope_cm-1_per_GPa": 1.4, "kinetic_energy_and_motion": "H 82%, C 17%; bends C₄H₄N₂ groups"}, {"frequency_cm-1": 1261, "symmetry": "B1u", "allowed_in": "neither Raman nor infrared", "gruneisen_parameter": 0.32, "slope_cm-1_per_GPa": 9.5, "kinetic_energy_and_motion": "C 57%, N 41%; stretches C–N antisymmetrically"}, {"frequency_cm-1": 1262, "symmetry": "Eu", "allowed_in": "infrared", "gruneisen_parameter": 0.32, "slope_cm-1_per_GPa": 9.6, "kinetic_energy_and_motion": "C 58%, N 41%; stretches C–N antisymmetrically"}, {"frequency_cm-1": 1263, "symmetry": "B1g", "allowed_in": "Raman", "gruneisen_parameter": 2.76, "slope_cm-1_per_GPa": 81.6, "kinetic_energy_and_motion": "H 93%; stretches H–F antisymmetrically"}, {"frequency_cm-1": 1266, "symmetry": "A2u", "allowed_in": "infrared", "gruneisen_parameter": 0.33, "slope_cm-1_per_GPa": 9.8, "kinetic_energy_and_motion": "C 57%, N 42%; stretches C–N antisymmetrically"}, {"frequency_cm-1": 1275, "symmetry": "A1g", "allowed_in": "Raman", "gruneisen_parameter": 0.09, "slope_cm-1_per_GPa": 2.7, "kinetic_energy_and_motion": "H 82%, C 17%; bends C₄H₄N₂ groups"}, {"frequency_cm-1": 1325, "symmetry": "A2u", "allowed_in": "infrared", "gruneisen_parameter": 2.75, "slope_cm-1_per_GPa": 85.0, "kinetic_energy_and_motion": "H 78%, C 16%; stretches H–F antisymmetrically"}, {"frequency_cm-1": 1362, "symmetry": "A2g", "allowed_in": "neither Raman nor infrared", "gruneisen_parameter": 0.0, "slope_cm-1_per_GPa": 0.0, "kinetic_energy_and_motion": "H 81%, N 15%; bends C₄H₄N₂ groups"}, {"frequency_cm-1": 1369, "symmetry": "Eg", "allowed_in": "Raman", "gruneisen_parameter": 0.03, "slope_cm-1_per_GPa": 1.0, "kinetic_energy_and_motion": "H 81%, N 16%; bends C₄H₄N₂ groups"}, {"frequency_cm-1": 1416, "symmetry": "B1g", "allowed_in": "Raman", "gruneisen_parameter": 0.78, "slope_cm-1_per_GPa": 25.9, "kinetic_energy_and_motion": "H 81%, N 18%; bends C₄H₄N₂ groups"}, {"frequency_cm-1": 1441, "symmetry": "B1u", "allowed_in": "neither Raman nor infrared", "gruneisen_parameter": 0.1, "slope_cm-1_per_GPa": 3.3, "kinetic_energy_and_motion": "H 45%, C 41%"}, {"frequency_cm-1": 1443, "symmetry": "Eu", "allowed_in": "infrared", "gruneisen_parameter": 0.1, "slope_cm-1_per_GPa": 3.5, "kinetic_energy_and_motion": "H 46%, C 40%"}, {"frequency_cm-1": 1462, "symmetry": "A2u", "allowed_in": "infrared", "gruneisen_parameter": 0.34, "slope_cm-1_per_GPa": 11.5, "kinetic_energy_and_motion": "H 58%, C 31%"}, {"frequency_cm-1": 1514, "symmetry": "A1u", "allowed_in": "neither Raman nor infrared", "gruneisen_parameter": 0.05, "slope_cm-1_per_GPa": 1.7, "kinetic_energy_and_motion": "H 47%, C 43%"}, {"frequency_cm-1": 1523, "symmetry": "Eu", "allowed_in": "infrared", "gruneisen_parameter": 0.07, "slope_cm-1_per_GPa": 2.4, "kinetic_energy_and_motion": "H 47%, C 42%"}, {"frequency_cm-1": 1534, "symmetry": "B2u", "allowed_in": "neither Raman nor infrared", "gruneisen_parameter": 0.09, "slope_cm-1_per_GPa": 3.2, "kinetic_energy_and_motion": "H 48%, C 42%"}, {"frequency_cm-1": 1560, "symmetry": "A2g", "allowed_in": "neither Raman nor infrared", "gruneisen_parameter": 0.16, "slope_cm-1_per_GPa": 5.8, "kinetic_energy_and_motion": "C 51%, N 44%; stretches C–N antisymmetrically"}, {"frequency_cm-1": 1561, "symmetry": "Eg", "allowed_in": "Raman", "gruneisen_parameter": 0.16, "slope_cm-1_per_GPa": 6.0, "kinetic_energy_and_motion": "C 52%, N 43%; stretches C–N antisymmetrically"}, {"frequency_cm-1": 1573, "symmetry": "B1g", "allowed_in": "Raman", "gruneisen_parameter": 0.23, "slope_cm-1_per_GPa": 8.5, "kinetic_energy_and_motion": "C 50%, N 39%; stretches C–N antisymmetrically"}, {"frequency_cm-1": 1641, "symmetry": "B2g", "allowed_in": "Raman", "gruneisen_parameter": 0.14, "slope_cm-1_per_GPa": 5.5, "kinetic_energy_and_motion": "C 77%"}, {"frequency_cm-1": 1645, "symmetry": "Eg", "allowed_in": "Raman", "gruneisen_parameter": 0.15, "slope_cm-1_per_GPa": 5.7, "kinetic_energy_and_motion": "C 76%"}, {"frequency_cm-1": 1651, "symmetry": "A1g", "allowed_in": "Raman", "gruneisen_parameter": 0.16, "slope_cm-1_per_GPa": 6.1, "kinetic_energy_and_motion": "C 75%"}, {"frequency_cm-1": 3220, "symmetry": "A2g", "allowed_in": "neither Raman nor infrared", "gruneisen_parameter": 0.07, "slope_cm-1_per_GPa": 5.6, "kinetic_energy_and_motion": "H 92%; stretches C–H"}, {"frequency_cm-1": 3222, "symmetry": "A1u", "allowed_in": "neither Raman nor infrared", "gruneisen_parameter": 0.08, "slope_cm-1_per_GPa": 5.8, "kinetic_energy_and_motion": "H 92%; stretches C–H"}, {"frequency_cm-1": 3224, "symmetry": "Eg", "allowed_in": "Raman", "gruneisen_parameter": 0.08, "slope_cm-1_per_GPa": 6.0, "kinetic_energy_and_motion": "H 92%; stretches C–H"}, {"frequency_cm-1": 3224, "symmetry": "Eu", "allowed_in": "infrared", "gruneisen_parameter": 0.08, "slope_cm-1_per_GPa": 5.9, "kinetic_energy_and_motion": "H 92%; stretches C–H"}, {"frequency_cm-1": 3230, "symmetry": "B1g", "allowed_in": "Raman", "gruneisen_parameter": 0.09, "slope_cm-1_per_GPa": 6.9, "kinetic_energy_and_motion": "H 92%; stretches C–H"}, {"frequency_cm-1": 3230, "symmetry": "B1u", "allowed_in": "neither Raman nor infrared", "gruneisen_parameter": 0.07, "slope_cm-1_per_GPa": 5.6, "kinetic_energy_and_motion": "H 91%; stretches C–H"}, {"frequency_cm-1": 3231, "symmetry": "B2u", "allowed_in": "neither Raman nor infrared", "gruneisen_parameter": 0.09, "slope_cm-1_per_GPa": 6.9, "kinetic_energy_and_motion": "H 92%; stretches C–H"}, {"frequency_cm-1": 3234, "symmetry": "B2g", "allowed_in": "Raman", "gruneisen_parameter": 0.08, "slope_cm-1_per_GPa": 5.8, "kinetic_energy_and_motion": "H 91%; stretches C–H"}, {"frequency_cm-1": 3236, "symmetry": "Eu", "allowed_in": "infrared", "gruneisen_parameter": 0.09, "slope_cm-1_per_GPa": 6.7, "kinetic_energy_and_motion": "H 91%; stretches C–H"}, {"frequency_cm-1": 3239, "symmetry": "Eg", "allowed_in": "Raman", "gruneisen_parameter": 0.09, "slope_cm-1_per_GPa": 6.7, "kinetic_energy_and_motion": "H 91%; stretches C–H"}, {"frequency_cm-1": 3240, "symmetry": "A2u", "allowed_in": "infrared", "gruneisen_parameter": 0.09, "slope_cm-1_per_GPa": 6.9, "kinetic_energy_and_motion": "H 91%; stretches C–H"}, {"frequency_cm-1": 3243, "symmetry": "A1g", "allowed_in": "Raman", "gruneisen_parameter": 0.09, "slope_cm-1_per_GPa": 7.0, "kinetic_energy_and_motion": "H 91%; stretches C–H"}], "bulk_modulus_GPa": 43, "percent_change_of_axes_for_1_percent_of_volume": {"a": 0.28, "c": 0.43}}, "structure": {"origin_choice": 2, "cell": {"a": 9.774, "c": 6.394}, "sites": [["Ni", "2a", 0.75, 0.25, 0], ["Sb", "2c", 0.25, 0.25, 0.4042], ["C", "16k", 0.0254, 0.5747, 0.1702], ["N", "8g", 0.1003, 0.8997, 0], ["H", "2b", 0.75, 0.25, 0.5], ["H", "16k", 0.0463, 0.6338, 0.3092], ["F", "2c", 0.25, 0.25, 0.1102], ["F", "2c", 0.25, 0.25, 0.699], ["F", "4f", 0.75, 0.25, 0.3227], ["F", "8i", 0.25, 0.0554, 0.4073]], "relaxed_in": "r²SCAN+rVV10", "starting_structure": "a measured one from the Crystallography Open Database"}, "ground_state": {"method": "r²SCAN+rVV10", "program": "dft", "energy_above_hull_meV_per_atom": 199, "magnetic_order": "antiferromagnetic"}, "notes_on_the_results": {"notes": ["In its harmonic spectrum, by frozen waves, a mode at Γ or on the zone's boundary is too soft, beside the calculation's noise, to be sure of its frequency or that it's real."]}, "run_times": {"this_property": ["r²SCAN+rVV10 relaxation in a fixed cell, 5 runs (124 atoms, 36 k-points, spin-polarised): from 79 s (2 steps) to 1.8 min (5 steps) on 16 vCPUs (AMD EPYC), summing to 7.9 min.", "r²SCAN+rVV10 finite-difference Γ-point phonons with their ground state, 3 runs (124 atoms, 3×3×3 k-mesh, spin-polarised): 39 to 92 min each on 16 vCPUs, summing to 3.4 h.", "Together these used 56 vCPU-hours."]}}